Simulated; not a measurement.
{"material": "amorphous SiO₂/largely crystalline HfO₂ with an oxide layer of 75% V and 25% Mg", "family": "dipole layers between amorphous silica and largely crystalline hafnia", "design": {"dopant": "Mg", "codopant": "V", "share": 75}, "added_cations_1e14_per_cm2": {"Mg": 1.81, "V": 5.44}, "method": "Learned potentials made this structure. NEP89 quenched the two films, and PET-MAD relaxed them, and then, with every mass set to 25 u, melted the middle of the stack at 5000 K, held it at 3200 K for 4.5 ps, cooled it to 1400 K in 9 ps and then to 100 K, and relaxed it. r²SCAN at 500 eV (PAW, Γ point, dipole correction) then relaxed it for up to 12 steps, towards 0.12 eV/Å. Atoms tagged 0 stayed where the potentials put them, and those tagged 2 moved as one body. The undoped stacks' and crystalline oxides' values were calculated beforehand in the DFT code, with the same PAW files. A threshold shift is the vacuum step of a blank, which is the same stack with a layer of HfO₂, less this stack's.", "check_against_measurements": "This method missed its check: for six elements, differences between mean shifts were 0.32 V off, where 0.25 was allowed and predicting no change gives 0.44. That supports a large change's direction, and not its size. The other quantities are unchecked. No measured shift was compared for V.", "limits": "There is no silicon channel, gate metal or fixed charge, and the layer was put at the interface by hand. The potentials have no explicit long-range electrostatics. PET-MAD's energies favour large dipoles more than r²SCAN's do, so it probably exaggerates differences between layers. The slab's free faces can set its gap. The melt's height is fixed by an assumed volume for each oxide, which the added thickness mostly repeats.", "note": "This is one small glass. Its step scatters from glass to glass by 0.6 to 1.2 V, depending on the layer, so only the mean of many is a prediction. A state's shares are as the DFT code divides it among the atoms, and another division would give other shares.", "zero_of_the_shifts": "The blank only adds HfO₂ to HfO₂, which should shift nothing, yet its vacuum step lies 0.26 ± 0.05 V from that of the stack with no layer, for an unknown cause. So the zero of these shifts is unsure by about that much, and those from the blank were mostly more negative than the measured ones. This layer's mean shift is negative from the blank and positive from the stack with no layer, so the calculation doesn't show which way it moves a threshold.", "threshold_shift_of_all_cells_V": {"mean": -0.154, "standard_error": 0.07, "cells": 122, "mean_from_the_stack_with_no_layer": 0.121}, "r2SCAN": {"vacuum_step_hafnia_less_silica_eV": -0.675, "slab_gap_eV": 2.019, "highest_filled_state_shares": {"O": 0.95, "Si": 0.0, "Hf": 0.05, "Mg": 0.0, "V": 0.0}, "lowest_empty_state_shares": {"O": 0.27, "Si": 0.01, "Hf": 0.01, "Mg": 0.0, "V": 0.71}, "threshold_shift_V": 0.221, "largest_force_left_eV_per_angstrom": 0.053, "dopants": {"Mg": {"effective_coordination_number": 4.41, "oxygen_bond_angstrom": 2.053, "share_of_its_oxygens_on_Si": 0.62, "share_of_its_oxygens_on_Hf": 0.38}, "V": {"effective_coordination_number": 3.97, "oxygen_bond_angstrom": 1.73, "share_of_its_oxygens_on_Si": 0.25, "share_of_its_oxygens_on_Hf": 0.58}}, "Si_O_Si_bridges": 42, "oxygens_on_one_Si": 12, "O_O_bonds": 0}, "structure_from_the_learned_potentials": {"cell_angstrom": [10.5, 10.5, 30.0], "elements": "O O Si Si Si O O O Si O O Si O O Si O Si O Si Si O O O O O Si O Si O O O O Si O Si Si O O Si O O O O Si O O O O O O Si O O Si O O O O O O Si O Si O Si Si O O O Si Si O O O O O O O Hf O O Hf O Hf O Hf Hf O Hf O Hf Hf O O Hf O O O Hf O O O O O O Hf O O Hf O O Hf O O Hf O Hf O Hf O Hf Hf Hf O Hf O Hf O O O Hf O O O O O O O O O Hf O O Hf O O O Mg O V O O Mg V V O O O V O O V O O O O O V O", "tags": "1110001110011001101110100001111000000010001001111010111100111110101110002211112111212211122112112221222112211121111121111221221112121211221111121111111111111111111111111", "positions_angstrom": [[4.251, 0.479, 10.912], [10.323, 1.297, 9.454], [0.849, 6.28, 11.271], [5.177, 0.056, 7.064], [10.236, 8.836, 7.45], [8.065, 0.122, 8.763], [6.838, 4.695, 14.145], [1.737, 10.463, 10.624], [6.35, 2.867, 11.541], [1.141, 4.42, 7.844], [4.697, 5.555, 5.884], [2.647, 7.966, 13.303], [0.897, 4.681, 11.632], [2.021, 5.082, 5.479], [1.091, 3.98, 6.277], [9.326, 2.06, 14.403], [5.732, 0.94, 13.649], [6.965, 6.523, 7.027], [9.38, 10.49, 9.684], [4.68, 4.0, 9.419], [1.241, 6.371, 9.695], [5.476, 10.496, 8.627], [8.102, 6.795, 9.45], [4.266, 1.364, 6.665], [8.49, 2.088, 7.034], [3.159, 6.142, 6.009], [2.283, 10.496, 5.694], [5.167, 1.092, 9.756], [1.873, 7.018, 12.259], [6.885, 7.308, 19.195], [7.595, 8.34, 11.544], [9.384, 10.019, 6.654], [2.674, 8.983, 6.207], [4.204, 9.258, 6.785], [2.622, 1.268, 6.677], [8.585, 3.684, 6.691], [8.774, 4.814, 7.871], [2.877, 6.382, 7.596], [1.421, 1.236, 9.654], [6.706, 0.15, 6.458], [2.934, 7.616, 5.325], [1.292, 8.655, 7.039], [9.467, 4.753, 13.636], [8.154, 0.487, 7.185], [1.854, 2.555, 6.099], [8.909, 10.478, 11.216], [3.249, 4.732, 9.525], [5.494, 2.39, 12.888], [3.196, 9.242, 12.486], [9.471, 7.399, 7.257], [4.481, 7.154, 15.543], [7.084, 4.106, 6.1], [7.668, 5.843, 11.929], [7.988, 4.673, 12.97], [6.511, 1.678, 10.47], [7.628, 6.705, 16.476], [10.009, 3.853, 5.844], [5.543, 4.683, 8.247], [6.421, 10.468, 12.55], [9.911, 6.984, 11.403], [7.884, 9.76, 12.266], [1.678, 8.576, 14.461], [2.908, 0.135, 11.735], [2.164, 1.002, 8.237], [8.334, 7.005, 11.035], [2.068, 5.464, 8.66], [9.137, 5.928, 18.641], [4.468, 2.422, 9.127], [5.186, 5.669, 15.643], [8.352, 6.4, 7.89], [6.032, 5.204, 6.774], [10.206, 9.215, 9.031], [9.472, 3.27, 23.03], [1.966, 10.131, 22.411], [10.078, 1.666, 21.225], [6.511, 4.255, 17.473], [8.584, 9.759, 13.687], [3.34, 7.323, 16.637], [3.409, 8.531, 22.86], [2.391, 4.818, 20.726], [7.535, 4.341, 20.67], [4.481, 3.252, 17.322], [10.051, 8.615, 24.675], [5.804, 3.564, 21.466], [1.997, 1.536, 24.336], [3.178, 1.495, 22.673], [8.445, 0.278, 18.673], [10.186, 4.977, 21.121], [8.545, 0.352, 15.375], [4.226, 3.313, 22.826], [8.784, 1.352, 22.825], [0.706, 10.334, 20.71], [0.158, 8.441, 20.548], [6.908, 4.687, 23.57], [6.105, 0.091, 21.669], [1.156, 3.148, 13.73], [9.863, 6.965, 22.789], [7.31, 7.678, 24.601], [6.034, 6.551, 23.649], [10.356, 3.327, 18.864], [9.977, 10.106, 22.535], [1.602, 3.487, 22.536], [2.078, 8.583, 24.49], [6.943, 2.048, 22.215], [7.782, 10.329, 20.516], [0.723, 6.857, 24.25], [1.82, 6.746, 22.551], [2.366, 9.859, 19.558], [5.42, 7.518, 20.59], [5.011, 5.611, 21.726], [1.99, 4.962, 24.559], [3.843, 0.685, 19.24], [9.368, 1.323, 16.918], [1.919, 2.552, 10.473], [0.701, 1.919, 17.536], [7.742, 2.111, 18.966], [8.817, 5.174, 22.791], [4.382, 6.64, 18.994], [0.736, 3.188, 20.706], [2.514, 1.367, 12.717], [0.814, 6.645, 20.746], [3.12, 5.107, 22.85], [0.609, 3.319, 24.23], [1.298, 8.791, 17.32], [8.48, 8.474, 23.196], [9.993, 1.354, 24.518], [2.899, 8.155, 18.41], [9.012, 8.675, 18.314], [8.568, 4.298, 16.005], [7.476, 10.268, 23.194], [5.425, 10.288, 16.34], [10.013, 5.145, 24.571], [0.001, 0.528, 18.931], [5.494, 8.322, 22.413], [7.515, 6.905, 22.13], [3.368, 7.856, 20.973], [4.039, 6.698, 23.911], [4.405, 10.455, 23.098], [4.845, 1.596, 20.883], [5.188, 9.586, 20.113], [8.284, 3.941, 18.896], [1.79, 6.564, 19.046], [5.197, 1.461, 17.721], [0.785, 10.204, 24.124], [5.52, 4.077, 10.831], [2.205, 1.651, 20.785], [3.338, 4.036, 12.546], [2.811, 1.661, 14.643], [1.498, 0.68, 15.877], [1.034, 9.459, 15.833], [2.984, 4.646, 17.789], [4.688, 3.966, 19.55], [4.743, 4.352, 14.101], [8.204, 7.251, 18.157], [7.125, 5.126, 16.025], [2.72, 2.056, 18.092], [4.062, 9.742, 17.681], [9.897, 9.339, 15.756], [10.181, 3.448, 14.67], [4.439, 0.425, 14.51], [6.707, 1.108, 14.943], [3.433, 5.197, 19.281], [0.522, 3.441, 16.147], [3.805, 7.077, 14.014], [4.008, 3.076, 15.438], [5.473, 8.433, 15.612], [7.332, 10.183, 16.99], [1.942, 3.32, 12.106], [7.789, 3.311, 12.097]]}, "structure_after_r2SCAN": {"cell_angstrom": [10.5, 10.5, 30.0], "elements": "O O Si Si Si O O O Si O O Si O O Si O Si O Si Si O O O O O Si O Si O O O O Si O Si Si O O Si O O O O Si O O O O O O Si O O Si O O O O O O Si O Si O Si Si O O O Si Si O O O O O O O Hf O O Hf O Hf O Hf Hf O Hf O Hf Hf O O Hf O O O Hf O O O O O O Hf O O Hf O O Hf O O Hf O Hf O Hf O Hf Hf Hf O Hf O Hf O O O Hf O O O O O O O O O Hf O O Hf O O O Mg O V O O Mg V V O O O V O O V O O O O O V O", "tags": "1110001110011001101110100001111000000010001001111010111100111110101110002211112111212211122112112221222112211121111121111221221112121211221111121111111111111111111111111", "positions_angstrom": [[4.265, 0.477, 10.903], [10.328, 1.29, 9.465], [0.866, 6.215, 11.271], [5.177, 0.056, 7.064], [10.236, 8.836, 7.45], [8.065, 0.122, 8.763], [6.94, 4.462, 14.151], [1.753, 10.421, 10.597], [6.393, 2.825, 11.521], [1.141, 4.42, 7.844], [4.697, 5.555, 5.884], [2.76, 7.877, 13.221], [0.908, 4.624, 11.645], [2.021, 5.082, 5.479], [1.091, 3.98, 6.277], [9.375, 1.929, 14.417], [5.802, 0.853, 13.643], [6.965, 6.523, 7.027], [9.383, 10.484, 9.68], [4.687, 4.0, 9.428], [1.221, 6.346, 9.69], [5.476, 10.496, 8.627], [8.121, 6.737, 9.464], [4.266, 1.364, 6.665], [8.49, 2.088, 7.034], [3.159, 6.142, 6.009], [2.283, 10.496, 5.694], [5.168, 1.094, 9.749], [1.931, 6.943, 12.216], [7.033, 7.126, 19.198], [7.606, 8.267, 11.518], [9.384, 10.019, 6.654], [2.674, 8.983, 6.207], [4.204, 9.258, 6.785], [2.622, 1.268, 6.677], [8.585, 3.684, 6.691], [8.774, 4.814, 7.871], [2.877, 6.382, 7.596], [1.428, 1.216, 9.662], [6.706, 0.15, 6.458], [2.934, 7.616, 5.325], [1.292, 8.655, 7.039], [9.529, 4.631, 13.662], [8.154, 0.487, 7.185], [1.854, 2.555, 6.099], [8.928, 10.426, 11.211], [3.252, 4.728, 9.526], [5.57, 2.323, 12.896], [3.256, 9.166, 12.4], [9.471, 7.399, 7.257], [4.596, 7.014, 15.424], [7.084, 4.106, 6.1], [7.721, 5.773, 11.985], [8.071, 4.558, 12.971], [6.53, 1.645, 10.446], [7.665, 6.497, 16.484], [10.009, 3.853, 5.844], [5.543, 4.683, 8.247], [6.463, 10.404, 12.516], [9.933, 6.924, 11.432], [7.91, 9.676, 12.24], [1.829, 8.458, 14.421], [2.928, 0.078, 11.706], [2.164, 1.002, 8.237], [8.358, 6.926, 11.053], [2.068, 5.464, 8.66], [9.228, 5.676, 18.58], [4.48, 2.425, 9.118], [5.301, 5.535, 15.523], [8.352, 6.4, 7.89], [6.032, 5.204, 6.774], [10.206, 9.215, 9.031], [9.677, 3.049, 23.04], [2.171, 9.909, 22.422], [10.289, 1.448, 21.242], [6.53, 4.021, 17.398], [8.615, 9.632, 13.655], [3.445, 7.128, 16.524], [3.614, 8.31, 22.87], [2.567, 4.632, 20.737], [7.672, 4.077, 20.559], [4.527, 2.994, 17.355], [10.256, 8.393, 24.685], [5.982, 3.323, 21.439], [2.202, 1.314, 24.346], [3.383, 1.273, 22.684], [8.604, 0.014, 18.644], [10.372, 4.758, 21.126], [8.618, 0.179, 15.355], [4.431, 3.091, 22.836], [8.989, 1.13, 22.836], [0.889, 10.106, 20.717], [0.327, 8.214, 20.561], [7.113, 4.465, 23.581], [6.307, -0.12, 21.685], [1.168, 3.055, 13.731], [10.068, 6.743, 22.799], [7.515, 7.456, 24.612], [6.239, 6.329, 23.66], [10.496, 3.081, 18.884], [10.182, 9.884, 22.545], [1.807, 3.265, 22.547], [2.283, 8.361, 24.5], [7.155, 1.825, 22.192], [7.974, 10.095, 20.501], [0.928, 6.636, 24.26], [2.025, 6.525, 22.562], [2.525, 9.596, 19.54], [5.566, 7.278, 20.604], [5.221, 5.392, 21.728], [2.194, 4.74, 24.57], [4.021, 0.414, 19.274], [9.534, 1.048, 16.9], [1.94, 2.512, 10.496], [0.833, 1.684, 17.551], [7.869, 1.85, 18.858], [9.022, 4.953, 22.801], [4.527, 6.454, 18.946], [0.928, 2.973, 20.717], [2.536, 1.278, 12.722], [1.002, 6.429, 20.777], [3.326, 4.886, 22.861], [0.814, 3.098, 24.241], [1.382, 8.582, 17.272], [8.684, 8.252, 23.206], [10.198, 1.132, 24.528], [3.006, 7.933, 18.293], [9.155, 8.44, 18.233], [8.653, 4.1, 16.029], [7.682, 10.046, 23.204], [5.529, 10.116, 16.308], [10.218, 4.923, 24.581], [0.15, 0.297, 18.946], [5.699, 8.101, 22.423], [7.726, 6.678, 22.147], [3.558, 7.608, 21.01], [4.244, 6.476, 23.922], [4.61, 10.233, 23.108], [5.033, 1.387, 20.892], [5.333, 9.386, 20.147], [8.434, 3.671, 18.806], [1.955, 6.355, 19.053], [5.307, 1.227, 17.736], [0.99, 9.982, 24.134], [5.543, 4.04, 10.838], [2.404, 1.415, 20.786], [3.366, 3.95, 12.581], [2.877, 1.508, 14.631], [1.63, 0.485, 15.87], [1.132, 9.281, 15.789], [3.08, 4.448, 17.779], [4.796, 3.77, 19.535], [4.833, 4.13, 14.089], [8.32, 7.02, 18.126], [7.173, 4.916, 16.012], [2.842, 1.823, 18.111], [4.231, 9.492, 17.681], [10.004, 9.164, 15.652], [10.204, 3.317, 14.732], [4.517, 0.303, 14.486], [6.79, 0.987, 14.93], [3.556, 5.026, 19.252], [0.592, 3.22, 16.182], [3.941, 7.001, 13.892], [4.085, 2.893, 15.457], [5.581, 8.291, 15.532], [7.433, 9.984, 16.941], [1.955, 3.265, 12.144], [7.856, 3.243, 12.031]]}, "run_times": ["melt and quench of 2 cells with the learned potential PET-MAD, 64 runs (169 atoms): 4,422 to 5,879 s each on 4 vCPUs (AMD EPYC).", "r²SCAN relaxation, 128 runs (169 atoms): 109 to 1,428 s each on 16 vCPUs (AMD EPYC, Intel Xeon).", "HSE06 single point, 4 runs (169 atoms): 686 to 1,022 s each on 16 vCPUs (AMD EPYC)."]}